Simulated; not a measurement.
{"material": "amorphous InYO₃ on GaN", "family": "amorphous insulators on GaN and silicon carbide", "design": {"channel": "GaN", "host": "Y", "guest": "In", "share": 0.5, "nitrogen": 0}, "what": "one periodic stack of amorphous InYO₃ and GaN(0001), with two interfaces", "formula": "Ga120In22Y22H18N120O75", "method": "Quenched from the melt with the learned potential PET-MAD, and partly relaxed in r²SCAN with the channel's inner planes held. The barriers use this stack's line-up, HSE06 edges for the channel, and dielectric-dependent PBE0 edges for the vibrating glass. The channel is two mirrored halves, whose backs are capped with hydrogen and face each other across a gap.", "check_against_measurements": {"summary": "Barriers for holes were compared with 18 photoemission values from three groups, mostly of simple oxides on GaN. A change of insulator within one group's values was 0.63 eV off, against 1.03 eV for predicting no change, but among the metal oxides alone it was hardly better than predicting no change. Barriers for electrons failed the same check (1.6 eV off, no better than no change), and oxynitrides, the interface's own dipole and the other properties are unchecked.", "properties": {"barrier for holes": {"bar": "missed, with an error in a change of 0.63 eV, where 0.5 was allowed and predicting no change gives 1.03", "least_change_taken_as_resolved": "0.65 eV"}}, "failed": {"barrier for electrons": "an error in a change of 1.63 eV, against a bar of 0.50 and 1.60 for predicting no change"}}, "known_limit": "Against 12 measured cases on GaN and SiC, ten of this method's conduction edges were within about 0.8 eV, as often high as low. MgO's was about 3 eV too low, and that of an oxide of Al and Ti 1.5 eV too high. So a change in the barrier for electrons between insulators was no better than predicting none.", "caveats": ["By our own rule, a cell is partly crystallised if its cations' strongest Bragg peak is over half a perfect crystal's. Glassy ones have 0.15 to 0.4 of it, and some lie between.", "The hybrid's gaps of these glasses can miss those of real films by about 2 eV either way. Silica's is 9.9 eV against a measured 8.9 (Afanas'ev and Stesmans, 2000), and MgO's barriers on GaN are 2.3 eV for holes and 0.1 for electrons, against a measured 1.2 and 2.8 (Supardan and colleagues, 2019)."], "quench_ps": 13.8, "partly_crystallised": false, "strongest_bragg_peak_of_the_cations": 0.362, "barriers_ev": {"electrons": -0.824, "holes": 1.681}, "r2scan_gap_at_one_k_point_ev": 1.342, "largest_force_left_ev_angstrom": 0.041, "structure_from_learned_potential": {"lattice_angstrom": [[9.567, 5.524, 0.0], [-9.567, 5.524, 0.0], [0.0, 0.0, 48.329]], "sites_fractional": [["Ga", 0.0081, 0.503, 0.581], ["Ga", 0.1751, 0.8338, 0.5806], ["Ga", 0.0047, 0.0044, 0.5812], ["Ga", 0.1736, 0.3345, 0.5767], ["Ga", 0.3391, 0.6696, 0.5806], ["Ga", 0.3356, 0.1628, 0.5831], ["Ga", 0.5055, 0.4992, 0.5792], ["Ga", 0.6708, 0.8329, 0.5815], ["Ga", 0.5074, 0.0013, 0.5807], ["Ga", 0.6671, 0.3292, 0.5818], ["Ga", 0.8408, 0.671, 0.5821], ["Ga", 0.8433, 0.1711, 0.5815], ["N", 0.1725, 0.6682, 0.5667], ["N", 0.3401, 0.0011, 0.5675], ["N", 0.1728, 0.164, 0.5666], ["N", 0.342, 0.5049, 0.5662], ["N", 0.5059, 0.8342, 0.5673], ["N", 0.501, 0.3295, 0.5678], ["N", 0.6738, 0.6679, 0.5678], ["N", 0.8369, 0.0005, 0.5676], ["N", 0.6744, 0.1683, 0.5675], ["N", 0.8357, 0.5009, 0.5688], ["N", 0.006, 0.8355, 0.5683], ["N", 0.0054, 0.3368, 0.5666], ["Ga", 0.1673, 0.6668, 0.5269], ["Ga", 0.3344, 0.0006, 0.5274], ["Ga", 0.1677, 0.1652, 0.5267], ["Ga", 0.3348, 0.5015, 0.5264], ["Ga", 0.5008, 0.8335, 0.5272], ["Ga", 0.4995, 0.3318, 0.5274], ["Ga", 0.6682, 0.6674, 0.5272], ["Ga", 0.8338, 0.0002, 0.5274], ["Ga", 0.6678, 0.1669, 0.5273], ["Ga", 0.8334, 0.5002, 0.5279], ["Ga", 0.0006, 0.8335, 0.5276], ["Ga", 0.9997, 0.3336, 0.5267], ["N", 0.0, 0.5, 0.5136], ["N", 0.1667, 0.8333, 0.5136], ["N", 0.0, 0.0, 0.5136], ["N", 0.1667, 0.3333, 0.5136], ["N", 0.3333, 0.6667, 0.5136], ["N", 0.3333, 0.1667, 0.5136], ["N", 0.5, 0.5, 0.5136], ["N", 0.6667, 0.8333, 0.5136], ["N", 0.5, 0.0, 0.5136], ["N", 0.6667, 0.3333, 0.5136], ["N", 0.8333, 0.6667, 0.5136], ["N", 0.8333, 0.1667, 0.5136], ["Ga", 0.0, 0.5, 0.4731], ["Ga", 0.1667, 0.8333, 0.4731], ["Ga", 0.0, 0.0, 0.4731], ["Ga", 0.1667, 0.3333, 0.4731], ["Ga", 0.3333, 0.6667, 0.4731], ["Ga", 0.3333, 0.1667, 0.4731], ["Ga", 0.5, 0.5, 0.4731], ["Ga", 0.6667, 0.8333, 0.4731], ["Ga", 0.5, 0.0, 0.4731], ["Ga", 0.6667, 0.3333, 0.4731], ["Ga", 0.8333, 0.6667, 0.4731], ["Ga", 0.8333, 0.1667, 0.4731], ["N", 0.1667, 0.6667, 0.4598], ["N", 0.3333, 1.0, 0.4598], ["N", 0.1667, 0.1667, 0.4598], ["N", 0.3333, 0.5, 0.4598], ["N", 0.5, 0.8333, 0.4598], ["N", 0.5, 0.3333, 0.4598], ["N", 0.6667, 0.6667, 0.4598], ["N", 0.8333, 1.0, 0.4598], ["N", 0.6667, 0.1667, 0.4598], ["N", 0.8333, 0.5, 0.4598], ["N", 0.0, 0.8333, 0.4598], ["N", 1.0, 0.3333, 0.4598], ["Ga", 0.1667, 0.6667, 0.4193], ["Ga", 0.3333, 1.0, 0.4193], ["Ga", 0.1667, 0.1667, 0.4193], ["Ga", 0.3333, 0.5, 0.4193], ["Ga", 0.5, 0.8333, 0.4193], ["Ga", 0.5, 0.3333, 0.4193], ["Ga", 0.6667, 0.6667, 0.4193], ["Ga", 0.8333, 1.0, 0.4193], ["Ga", 0.6667, 0.1667, 0.4193], ["Ga", 0.8333, 0.5, 0.4193], ["Ga", 0.0, 0.8333, 0.4193], ["Ga", 1.0, 0.3333, 0.4193], ["N", 0.0, 0.5, 0.4061], ["N", 0.1667, 0.8333, 0.4061], ["N", 0.0, 0.0, 0.4061], ["N", 0.1667, 0.3333, 0.4061], ["N", 0.3333, 0.6667, 0.4061], ["N", 0.3333, 0.1667, 0.4061], ["N", 0.5, 0.5, 0.4061], ["N", 0.6667, 0.8333, 0.4061], ["N", 0.5, 0.0, 0.4061], ["N", 0.6667, 0.3333, 0.4061], ["N", 0.8333, 0.6667, 0.4061], ["N", 0.8333, 0.1667, 0.4061], ["Ga", 0.0, 0.5, 0.3656], ["Ga", 0.1667, 0.8333, 0.3656], ["Ga", 0.0, 0.0, 0.3656], ["Ga", 0.1667, 0.3333, 0.3656], ["Ga", 0.3333, 0.6667, 0.3656], ["Ga", 0.3333, 0.1667, 0.3656], ["Ga", 0.5, 0.5, 0.3656], ["Ga", 0.6667, 0.8333, 0.3656], ["Ga", 0.5, 0.0, 0.3656], ["Ga", 0.6667, 0.3333, 0.3656], ["Ga", 0.8333, 0.6667, 0.3656], ["Ga", 0.8333, 0.1667, 0.3656], ["N", 0.1667, 0.6667, 0.3523], ["N", 0.3333, 1.0, 0.3523], ["N", 0.1667, 0.1667, 0.3523], ["N", 0.3333, 0.5, 0.3523], ["N", 0.5, 0.8333, 0.3523], ["N", 0.5, 0.3333, 0.3523], ["N", 0.6667, 0.6667, 0.3523], ["N", 0.8333, 1.0, 0.3523], ["N", 0.6667, 0.1667, 0.3523], ["N", 0.8333, 0.5, 0.3523], ["N", 0.0, 0.8333, 0.3523], ["N", 1.0, 0.3333, 0.3523], ["H", 0.3333, 1.0, 0.3312], ["H", 0.1667, 0.1667, 0.3312], ["H", 0.3333, 0.5, 0.3312], ["H", 0.5, 0.8333, 0.3312], ["H", 0.6667, 0.6667, 0.3312], ["H", 0.6667, 0.1667, 0.3312], ["H", 0.8333, 0.5, 0.3312], ["H", 0.0, 0.8333, 0.3312], ["H", 1.0, 0.3333, 0.3312], ["Ga", 0.9952, 0.4967, 0.0001], ["Ga", 0.1646, 0.8334, 0.9975], ["Ga", 0.998, 0.993, 0.0014], ["Ga", 0.1692, 0.3359, 0.9995], ["Ga", 0.3323, 0.6648, 0.998], ["Ga", 0.3325, 0.1651, 0.0066], ["Ga", 0.5023, 0.4997, 0.999], ["Ga", 0.6701, 0.837, 0.0], ["Ga", 0.4961, 0.9954, 0.9994], ["Ga", 0.6632, 0.3208, 0.9997], ["Ga", 0.831, 0.6651, 0.9991], ["Ga", 0.8398, 0.1666, 0.0006], ["N", 0.1661, 0.6665, 0.0118], ["N", 0.3311, 0.9972, 0.0135], ["N", 0.1659, 0.1668, 0.0134], ["N", 0.3347, 0.5006, 0.0128], ["N", 0.4971, 0.8295, 0.0128], ["N", 0.5007, 0.3312, 0.0134], ["N", 0.6683, 0.6685, 0.0132], ["N", 0.8359, 0.9994, 0.0145], ["N", 0.6666, 0.1578, 0.0135], ["N", 0.827, 0.4954, 0.0129], ["N", 0.9991, 0.8271, 0.0136], ["N", 0.0028, 0.3345, 0.0138], ["Ga", 0.1672, 0.6669, 0.0526], ["Ga", 0.333, 0.9976, 0.0542], ["Ga", 0.165, 0.1671, 0.0543], ["Ga", 0.3337, 0.5008, 0.053], ["Ga", 0.4995, 0.8323, 0.0531], ["Ga", 0.5022, 0.3352, 0.0542], ["Ga", 0.6675, 0.6675, 0.0532], ["Ga", 0.833, 0.9997, 0.054], ["Ga", 0.6667, 0.1652, 0.0535], ["Ga", 0.8326, 0.4999, 0.0532], ["Ga", 0.9999, 0.8317, 0.0535], ["Ga", 0.0003, 0.3335, 0.0537], ["N", 0.0, 0.5, 0.067], ["N", 0.1667, 0.8333, 0.067], ["N", 0.0, 0.0, 0.067], ["N", 0.1667, 0.3333, 0.067], ["N", 0.3333, 0.6667, 0.067], ["N", 0.3333, 0.1667, 0.067], ["N", 0.5, 0.5, 0.067], ["N", 0.6667, 0.8333, 0.067], ["N", 0.5, 0.0, 0.067], ["N", 0.6667, 0.3333, 0.067], ["N", 0.8333, 0.6667, 0.067], ["N", 0.8333, 0.1667, 0.067], ["Ga", 0.0, 0.5, 0.1075], ["Ga", 0.1667, 0.8333, 0.1075], ["Ga", 0.0, 0.0, 0.1075], ["Ga", 0.1667, 0.3333, 0.1075], ["Ga", 0.3333, 0.6667, 0.1075], ["Ga", 0.3333, 0.1667, 0.1075], ["Ga", 0.5, 0.5, 0.1075], ["Ga", 0.6667, 0.8333, 0.1075], ["Ga", 0.5, 0.0, 0.1075], ["Ga", 0.6667, 0.3333, 0.1075], ["Ga", 0.8333, 0.6667, 0.1075], ["Ga", 0.8333, 0.1667, 0.1075], ["N", 0.1667, 0.6667, 0.1207], ["N", 0.3333, 1.0, 0.1207], ["N", 0.1667, 0.1667, 0.1207], ["N", 0.3333, 0.5, 0.1207], ["N", 0.5, 0.8333, 0.1207], ["N", 0.5, 0.3333, 0.1207], ["N", 0.6667, 0.6667, 0.1207], ["N", 0.8333, 1.0, 0.1207], ["N", 0.6667, 0.1667, 0.1207], ["N", 0.8333, 0.5, 0.1207], ["N", 0.0, 0.8333, 0.1207], ["N", 1.0, 0.3333, 0.1207], ["Ga", 0.1667, 0.6667, 0.1612], ["Ga", 0.3333, 1.0, 0.1612], ["Ga", 0.1667, 0.1667, 0.1612], ["Ga", 0.3333, 0.5, 0.1612], ["Ga", 0.5, 0.8333, 0.1612], ["Ga", 0.5, 0.3333, 0.1612], ["Ga", 0.6667, 0.6667, 0.1612], ["Ga", 0.8333, 1.0, 0.1612], ["Ga", 0.6667, 0.1667, 0.1612], ["Ga", 0.8333, 0.5, 0.1612], ["Ga", 0.0, 0.8333, 0.1612], ["Ga", 1.0, 0.3333, 0.1612], ["N", 0.0, 0.5, 0.1745], ["N", 0.1667, 0.8333, 0.1745], ["N", 0.0, 0.0, 0.1745], ["N", 0.1667, 0.3333, 0.1745], ["N", 0.3333, 0.6667, 0.1745], ["N", 0.3333, 0.1667, 0.1745], ["N", 0.5, 0.5, 0.1745], ["N", 0.6667, 0.8333, 0.1745], ["N", 0.5, 0.0, 0.1745], ["N", 0.6667, 0.3333, 0.1745], ["N", 0.8333, 0.6667, 0.1745], ["N", 0.8333, 0.1667, 0.1745], ["Ga", 0.0, 0.5, 0.215], ["Ga", 0.1667, 0.8333, 0.215], ["Ga", 0.0, 0.0, 0.215], ["Ga", 0.1667, 0.3333, 0.215], ["Ga", 0.3333, 0.6667, 0.215], ["Ga", 0.3333, 0.1667, 0.215], ["Ga", 0.5, 0.5, 0.215], ["Ga", 0.6667, 0.8333, 0.215], ["Ga", 0.5, 0.0, 0.215], ["Ga", 0.6667, 0.3333, 0.215], ["Ga", 0.8333, 0.6667, 0.215], ["Ga", 0.8333, 0.1667, 0.215], ["N", 0.1667, 0.6667, 0.2282], ["N", 0.3333, 1.0, 0.2282], ["N", 0.1667, 0.1667, 0.2282], ["N", 0.3333, 0.5, 0.2282], ["N", 0.5, 0.8333, 0.2282], ["N", 0.5, 0.3333, 0.2282], ["N", 0.6667, 0.6667, 0.2282], ["N", 0.8333, 1.0, 0.2282], ["N", 0.6667, 0.1667, 0.2282], ["N", 0.8333, 0.5, 0.2282], ["N", 0.0, 0.8333, 0.2282], ["N", 1.0, 0.3333, 0.2282], ["H", 0.3333, 1.0, 0.2493], ["H", 0.1667, 0.1667, 0.2493], ["H", 0.3333, 0.5, 0.2493], ["H", 0.5, 0.8333, 0.2493], ["H", 0.6667, 0.6667, 0.2493], ["H", 0.6667, 0.1667, 0.2493], ["H", 0.8333, 0.5, 0.2493], ["H", 0.0, 0.8333, 0.2493], ["H", 1.0, 0.3333, 0.2493], ["O", 0.7706, 0.2509, 0.728], ["Y", 0.9738, 0.3848, 0.6996], ["Y", 0.5416, 0.9589, 0.874], ["Y", 0.9789, 0.364, 0.8159], ["Y", 0.0427, 0.8733, 0.6433], ["O", 0.5259, 0.9998, 0.6185], ["O", 0.8727, 0.85, 0.7971], ["O", 0.5219, 0.6496, 0.7882], ["Y", 0.5196, 0.781, 0.6956], ["O", 0.4627, 0.6181, 0.731], ["O", 0.1939, 0.3272, 0.6134], ["In", 0.1453, 0.2313, 0.7519], ["O", 0.5085, 0.7851, 0.8492], ["O", 0.3073, 0.3108, 0.6666], ["Y", 0.686, 0.5412, 0.8765], ["In", 0.3811, 0.9957, 0.6454], ["In", 0.9489, 0.8223, 0.8522], ["O", 0.1258, 0.3591, 0.723], ["O", 0.3186, 0.3589, 0.78], ["Y", 0.5311, 0.6757, 0.9396], ["O", 0.1114, 0.7652, 0.8421], ["O", 0.1693, 0.3375, 0.9613], ["O", 0.6595, 0.2866, 0.9627], ["O", 0.5219, 0.8599, 0.9146], ["O", 0.9351, 0.0587, 0.7379], ["In", 0.1025, 0.6505, 0.8771], ["O", 0.5336, 0.9671, 0.6762], ["O", 0.3269, 0.6591, 0.9583], ["O", 0.071, 0.0361, 0.6776], ["O", 0.9901, 0.5455, 0.7329], ["O", 0.3468, 0.146, 0.6216], ["Y", 0.5451, 0.0968, 0.7131], ["O", 0.3336, 0.6622, 0.6187], ["In", 0.4759, 0.777, 0.7612], ["O", 0.4678, 0.6029, 0.669], ["O", 0.6826, 0.4967, 0.765], ["O", 0.6643, 0.5001, 0.6646], ["O", 0.2034, 0.857, 0.6708], ["Y", 0.6677, 0.04, 0.9411], ["O", 0.4637, 0.1691, 0.6764], ["In", 0.794, 0.4717, 0.9453], ["O", 0.8917, 0.7153, 0.8892], ["Y", 0.8316, 0.4901, 0.6417], ["In", 0.5604, 0.0968, 0.8016], ["In", 0.8543, 0.3232, 0.8896], ["O", 0.2919, 0.9921, 0.721], ["O", 0.878, 0.1653, 0.6763], ["O", 0.3252, 0.9137, 0.8856], ["O", 0.2565, 0.6034, 0.8958], ["Y", 0.6703, 0.8081, 0.8198], ["O", 0.8383, 0.665, 0.9601], ["O", 0.8452, 0.945, 0.8477], ["Y", 0.0307, 0.0712, 0.8093], ["Y", 0.9668, 0.1163, 0.8765], ["O", 0.9476, 0.5636, 0.7929], ["O", 0.188, 0.8357, 0.6189], ["O", 0.517, 0.1283, 0.7609], ["In", 0.2775, 0.1441, 0.6943], ["O", 0.5112, 0.498, 0.6179], ["O", 0.6733, 0.8281, 0.6197], ["O", 0.7553, 0.6465, 0.8357], ["O", 0.0398, 0.2391, 0.8394], ["In", 0.8915, 0.0084, 0.6982], ["Y", 0.1778, 0.6506, 0.6489], ["In", 0.8112, 0.6419, 0.7942], ["Y", 0.1616, 0.7422, 0.7136], ["O", 0.7416, 0.4121, 0.9041], ["O", 0.7718, 0.2619, 0.7912], ["O", 0.8668, 0.1734, 0.6191], ["O", 0.1748, 0.8561, 0.9601], ["O", 0.0158, 0.2989, 0.9087], ["O", 0.9757, 0.4813, 0.9623], ["Y", 0.3164, 0.8307, 0.9311], ["Y", 0.0555, 0.2049, 0.6451], ["O", 0.2859, 0.7822, 0.7587], ["O", 0.4474, 0.4823, 0.8473], ["O", 0.7496, 0.1083, 0.8925], ["O", 0.1589, 0.0718, 0.7747], ["O", 0.6002, 0.9352, 0.732], ["Y", 0.6987, 0.0117, 0.6432], ["In", 0.2922, 0.9864, 0.8471], ["O", 0.8535, 0.6871, 0.6226], ["O", 0.1492, 0.4332, 0.6649], ["O", 0.5165, 0.5093, 0.9624], ["O", 0.6272, 0.9474, 0.7915], ["In", 0.3332, 0.4909, 0.6362], ["O", 0.6729, 0.8606, 0.9623], ["Y", 0.1346, 0.4872, 0.9357], ["O", 0.3223, 0.9491, 0.8046], ["In", 0.4946, 0.3251, 0.6447], ["O", 0.5207, 0.1027, 0.8435], ["O", 0.0085, 0.9838, 0.9644], ["O", 0.6589, 0.3213, 0.6199], ["In", 0.663, 0.6698, 0.6454], ["O", 0.9865, 0.5669, 0.6757], ["In", 0.302, 0.0181, 0.7637], ["Y", 0.7869, 0.103, 0.7593], ["O", 0.021, 0.0241, 0.91], ["O", 0.1996, 0.5456, 0.8126], ["O", 0.5664, 0.6066, 0.8995], ["In", 0.3513, 0.4883, 0.8119], ["O", 0.0839, 0.6696, 0.919], ["O", 0.8614, 0.1614, 0.9628], ["O", 0.1275, 0.0263, 0.847], ["O", 0.4762, 0.9815, 0.9617], ["In", 0.8215, 0.4173, 0.7576], ["In", 0.4877, 0.4705, 0.7535], ["In", 0.3048, 0.4594, 0.6982], ["O", 0.7347, 0.8516, 0.6752], ["In", 0.414, 0.6061, 0.874], ["O", 0.9924, 0.2165, 0.7834], ["In", 0.0248, 0.1514, 0.9425], ["Y", 0.1716, 0.7133, 0.7989], ["O", 0.0167, 0.0173, 0.6193], ["Y", 0.9994, 0.8285, 0.9326], ["O", 0.3445, 0.3049, 0.7254], ["O", 0.0137, 0.5213, 0.6185], ["O", 0.9527, 0.4576, 0.8576], ["O", 0.2871, 0.6732, 0.6956]]}, "structure_after_r2scan": {"lattice_angstrom": [[9.567, 5.524, 0.0], [-9.567, 5.524, 0.0], [0.0, 0.0, 48.329]], "sites_fractional": [["Ga", 0.0035, 0.5025, 0.5808], ["Ga", 0.1711, 0.8335, 0.5804], ["Ga", 0.002, 0.005, 0.5808], ["Ga", 0.1694, 0.334, 0.5764], ["Ga", 0.3349, 0.6691, 0.5803], ["Ga", 0.3328, 0.1629, 0.5826], ["Ga", 0.5016, 0.499, 0.5791], ["Ga", 0.6676, 0.833, 0.5811], ["Ga", 0.5032, 0.0007, 0.5804], ["Ga", 0.6635, 0.3291, 0.5815], ["Ga", 0.8367, 0.6709, 0.5817], ["Ga", 0.8388, 0.1699, 0.5811], ["N", 0.1686, 0.6678, 0.5667], ["N", 0.3364, 0.0006, 0.5675], ["N", 0.1703, 0.1648, 0.5665], ["N", 0.3382, 0.5045, 0.5663], ["N", 0.5024, 0.8338, 0.5673], ["N", 0.498, 0.3299, 0.5677], ["N", 0.67, 0.6675, 0.5678], ["N", 0.8339, 0.0001, 0.5674], ["N", 0.6705, 0.1679, 0.5676], ["N", 0.8321, 0.501, 0.5687], ["N", 0.0026, 0.8356, 0.5683], ["N", 0.0012, 0.3362, 0.5666], ["Ga", 0.1669, 0.6668, 0.5268], ["Ga", 0.3339, 0.0005, 0.5272], ["Ga", 0.1676, 0.1654, 0.5266], ["Ga", 0.3345, 0.5016, 0.5263], ["Ga", 0.5004, 0.8335, 0.5271], ["Ga", 0.4993, 0.332, 0.5272], ["Ga", 0.6677, 0.6673, 0.5271], ["Ga", 0.8334, 0.0001, 0.5272], ["Ga", 0.6674, 0.167, 0.5272], ["Ga", 0.8329, 0.5002, 0.5277], ["Ga", 0.0003, 0.8336, 0.5274], ["Ga", 0.9991, 0.3337, 0.5266], ["N", 0.0, 0.5, 0.5136], ["N", 0.1667, 0.8333, 0.5136], ["N", 0.0, 0.0, 0.5136], ["N", 0.1667, 0.3333, 0.5136], ["N", 0.3333, 0.6667, 0.5136], ["N", 0.3333, 0.1667, 0.5136], ["N", 0.5, 0.5, 0.5136], ["N", 0.6667, 0.8333, 0.5136], ["N", 0.5, 0.0, 0.5136], ["N", 0.6667, 0.3333, 0.5136], ["N", 0.8333, 0.6667, 0.5136], ["N", 0.8333, 0.1667, 0.5136], ["Ga", 0.0, 0.5, 0.4731], ["Ga", 0.1667, 0.8333, 0.4731], ["Ga", 0.0, 0.0, 0.4731], ["Ga", 0.1667, 0.3333, 0.4731], ["Ga", 0.3333, 0.6667, 0.4731], ["Ga", 0.3333, 0.1667, 0.4731], ["Ga", 0.5, 0.5, 0.4731], ["Ga", 0.6667, 0.8333, 0.4731], ["Ga", 0.5, 0.0, 0.4731], ["Ga", 0.6667, 0.3333, 0.4731], ["Ga", 0.8333, 0.6667, 0.4731], ["Ga", 0.8333, 0.1667, 0.4731], ["N", 0.1667, 0.6667, 0.4598], ["N", 0.3333, 1.0, 0.4598], ["N", 0.1667, 0.1667, 0.4598], ["N", 0.3333, 0.5, 0.4598], ["N", 0.5, 0.8333, 0.4598], ["N", 0.5, 0.3333, 0.4598], ["N", 0.6667, 0.6667, 0.4598], ["N", 0.8333, 1.0, 0.4598], ["N", 0.6667, 0.1667, 0.4598], ["N", 0.8333, 0.5, 0.4598], ["N", 0.0, 0.8333, 0.4598], ["N", 1.0, 0.3333, 0.4598], ["Ga", 0.1667, 0.6667, 0.4193], ["Ga", 0.3333, 1.0, 0.4193], ["Ga", 0.1667, 0.1667, 0.4193], ["Ga", 0.3333, 0.5, 0.4193], ["Ga", 0.5, 0.8333, 0.4193], ["Ga", 0.5, 0.3333, 0.4193], ["Ga", 0.6667, 0.6667, 0.4193], ["Ga", 0.8333, 1.0, 0.4193], ["Ga", 0.6667, 0.1667, 0.4193], ["Ga", 0.8333, 0.5, 0.4193], ["Ga", 0.0, 0.8333, 0.4193], ["Ga", 1.0, 0.3333, 0.4193], ["N", 0.0, 0.5, 0.4061], ["N", 0.1667, 0.8333, 0.4061], ["N", 0.0, 0.0, 0.4061], ["N", 0.1667, 0.3333, 0.4061], ["N", 0.3333, 0.6667, 0.4061], ["N", 0.3333, 0.1667, 0.4061], ["N", 0.5, 0.5, 0.4061], ["N", 0.6667, 0.8333, 0.4061], ["N", 0.5, 0.0, 0.4061], ["N", 0.6667, 0.3333, 0.4061], ["N", 0.8333, 0.6667, 0.4061], ["N", 0.8333, 0.1667, 0.4061], ["Ga", 0.0, 0.5, 0.3656], ["Ga", 0.1667, 0.8333, 0.3656], ["Ga", 0.0, 0.0, 0.3656], ["Ga", 0.1667, 0.3333, 0.3656], ["Ga", 0.3333, 0.6667, 0.3656], ["Ga", 0.3333, 0.1667, 0.3656], ["Ga", 0.5, 0.5, 0.3656], ["Ga", 0.6667, 0.8333, 0.3656], ["Ga", 0.5, 0.0, 0.3656], ["Ga", 0.6667, 0.3333, 0.3656], ["Ga", 0.8333, 0.6667, 0.3656], ["Ga", 0.8333, 0.1667, 0.3656], ["N", 0.1667, 0.6667, 0.3523], ["N", 0.3333, 1.0, 0.3523], ["N", 0.1667, 0.1667, 0.3523], ["N", 0.3333, 0.5, 0.3523], ["N", 0.5, 0.8333, 0.3523], ["N", 0.5, 0.3333, 0.3523], ["N", 0.6667, 0.6667, 0.3523], ["N", 0.8333, 1.0, 0.3523], ["N", 0.6667, 0.1667, 0.3523], ["N", 0.8333, 0.5, 0.3523], ["N", 0.0, 0.8333, 0.3523], ["N", 1.0, 0.3333, 0.3523], ["H", 0.3333, 1.0, 0.3312], ["H", 0.1667, 0.1667, 0.3312], ["H", 0.3333, 0.5, 0.3312], ["H", 0.5, 0.8333, 0.3312], ["H", 0.6667, 0.6667, 0.3312], ["H", 0.6667, 0.1667, 0.3312], ["H", 0.8333, 0.5, 0.3312], ["H", 0.0, 0.8333, 0.3312], ["H", 1.0, 0.3333, 0.3312], ["Ga", 0.9947, 0.4981, 0.0006], ["Ga", 0.1628, 0.8354, 0.998], ["Ga", 0.997, 0.9947, 0.0015], ["Ga", 0.1683, 0.3372, 0.9993], ["Ga", 0.3303, 0.666, 0.9982], ["Ga", 0.3318, 0.1667, 0.0065], ["Ga", 0.5014, 0.5026, 0.9986], ["Ga", 0.6689, 0.8402, 0.9998], ["Ga", 0.4931, 0.9959, 0.9998], ["Ga", 0.6616, 0.3212, 0.9993], ["Ga", 0.8297, 0.6673, 0.9993], ["Ga", 0.8383, 0.168, 0.0006], ["N", 0.1649, 0.6683, 0.0119], ["N", 0.3292, 0.9987, 0.0138], ["N", 0.1651, 0.1682, 0.0132], ["N", 0.3334, 0.5018, 0.0126], ["N", 0.4955, 0.8305, 0.0129], ["N", 0.5004, 0.3336, 0.0129], ["N", 0.6671, 0.6711, 0.0129], ["N", 0.8349, 0.0012, 0.0144], ["N", 0.665, 0.1588, 0.0134], ["N", 0.8257, 0.4966, 0.0126], ["N", 0.9976, 0.8287, 0.0137], ["N", 0.0021, 0.3355, 0.0138], ["Ga", 0.167, 0.6671, 0.0528], ["Ga", 0.3328, 0.9979, 0.0544], ["Ga", 0.1649, 0.1673, 0.0543], ["Ga", 0.3335, 0.5009, 0.053], ["Ga", 0.4993, 0.8323, 0.0532], ["Ga", 0.5021, 0.3356, 0.054], ["Ga", 0.6673, 0.6679, 0.0532], ["Ga", 0.8327, 0.9998, 0.0541], ["Ga", 0.6666, 0.1654, 0.0535], ["Ga", 0.8324, 0.5001, 0.0532], ["Ga", 0.9996, 0.8319, 0.0537], ["Ga", 0.0003, 0.3336, 0.0538], ["N", 0.0, 0.5, 0.067], ["N", 0.1667, 0.8333, 0.067], ["N", 0.0, 0.0, 0.067], ["N", 0.1667, 0.3333, 0.067], ["N", 0.3333, 0.6667, 0.067], ["N", 0.3333, 0.1667, 0.067], ["N", 0.5, 0.5, 0.067], ["N", 0.6667, 0.8333, 0.067], ["N", 0.5, 0.0, 0.067], ["N", 0.6667, 0.3333, 0.067], ["N", 0.8333, 0.6667, 0.067], ["N", 0.8333, 0.1667, 0.067], ["Ga", 0.0, 0.5, 0.1075], ["Ga", 0.1667, 0.8333, 0.1075], ["Ga", 0.0, 0.0, 0.1075], ["Ga", 0.1667, 0.3333, 0.1075], ["Ga", 0.3333, 0.6667, 0.1075], ["Ga", 0.3333, 0.1667, 0.1075], ["Ga", 0.5, 0.5, 0.1075], ["Ga", 0.6667, 0.8333, 0.1075], ["Ga", 0.5, 0.0, 0.1075], ["Ga", 0.6667, 0.3333, 0.1075], ["Ga", 0.8333, 0.6667, 0.1075], ["Ga", 0.8333, 0.1667, 0.1075], ["N", 0.1667, 0.6667, 0.1207], ["N", 0.3333, 1.0, 0.1207], ["N", 0.1667, 0.1667, 0.1207], ["N", 0.3333, 0.5, 0.1207], ["N", 0.5, 0.8333, 0.1207], ["N", 0.5, 0.3333, 0.1207], ["N", 0.6667, 0.6667, 0.1207], ["N", 0.8333, 1.0, 0.1207], ["N", 0.6667, 0.1667, 0.1207], ["N", 0.8333, 0.5, 0.1207], ["N", 0.0, 0.8333, 0.1207], ["N", 1.0, 0.3333, 0.1207], ["Ga", 0.1667, 0.6667, 0.1612], ["Ga", 0.3333, 1.0, 0.1612], ["Ga", 0.1667, 0.1667, 0.1612], ["Ga", 0.3333, 0.5, 0.1612], ["Ga", 0.5, 0.8333, 0.1612], ["Ga", 0.5, 0.3333, 0.1612], ["Ga", 0.6667, 0.6667, 0.1612], ["Ga", 0.8333, 1.0, 0.1612], ["Ga", 0.6667, 0.1667, 0.1612], ["Ga", 0.8333, 0.5, 0.1612], ["Ga", 0.0, 0.8333, 0.1612], ["Ga", 1.0, 0.3333, 0.1612], ["N", 0.0, 0.5, 0.1745], ["N", 0.1667, 0.8333, 0.1745], ["N", 0.0, 0.0, 0.1745], ["N", 0.1667, 0.3333, 0.1745], ["N", 0.3333, 0.6667, 0.1745], ["N", 0.3333, 0.1667, 0.1745], ["N", 0.5, 0.5, 0.1745], ["N", 0.6667, 0.8333, 0.1745], ["N", 0.5, 0.0, 0.1745], ["N", 0.6667, 0.3333, 0.1745], ["N", 0.8333, 0.6667, 0.1745], ["N", 0.8333, 0.1667, 0.1745], ["Ga", 0.0, 0.5, 0.215], ["Ga", 0.1667, 0.8333, 0.215], ["Ga", 0.0, 0.0, 0.215], ["Ga", 0.1667, 0.3333, 0.215], ["Ga", 0.3333, 0.6667, 0.215], ["Ga", 0.3333, 0.1667, 0.215], ["Ga", 0.5, 0.5, 0.215], ["Ga", 0.6667, 0.8333, 0.215], ["Ga", 0.5, 0.0, 0.215], ["Ga", 0.6667, 0.3333, 0.215], ["Ga", 0.8333, 0.6667, 0.215], ["Ga", 0.8333, 0.1667, 0.215], ["N", 0.1667, 0.6667, 0.2282], ["N", 0.3333, 1.0, 0.2282], ["N", 0.1667, 0.1667, 0.2282], ["N", 0.3333, 0.5, 0.2282], ["N", 0.5, 0.8333, 0.2282], ["N", 0.5, 0.3333, 0.2282], ["N", 0.6667, 0.6667, 0.2282], ["N", 0.8333, 1.0, 0.2282], ["N", 0.6667, 0.1667, 0.2282], ["N", 0.8333, 0.5, 0.2282], ["N", 0.0, 0.8333, 0.2282], ["N", 1.0, 0.3333, 0.2282], ["H", 0.3333, 1.0, 0.2493], ["H", 0.1667, 0.1667, 0.2493], ["H", 0.3333, 0.5, 0.2493], ["H", 0.5, 0.8333, 0.2493], ["H", 0.6667, 0.6667, 0.2493], ["H", 0.6667, 0.1667, 0.2493], ["H", 0.8333, 0.5, 0.2493], ["H", 0.0, 0.8333, 0.2493], ["H", 1.0, 0.3333, 0.2493], ["O", 0.7542, 0.254, 0.7276], ["Y", 0.9597, 0.3873, 0.6994], ["Y", 0.528, 0.9632, 0.8744], ["Y", 0.9611, 0.3692, 0.8156], ["Y", 0.032, 0.8737, 0.643], ["O", 0.5159, 0.9991, 0.6184], ["O", 0.8689, 0.8467, 0.8012], ["O", 0.504, 0.6523, 0.7889], ["Y", 0.5067, 0.7823, 0.6959], ["O", 0.4482, 0.6211, 0.7315], ["O", 0.179, 0.3298, 0.6134], ["In", 0.1268, 0.2336, 0.7518], ["O", 0.4938, 0.7877, 0.8496], ["O", 0.295, 0.3116, 0.6664], ["Y", 0.686, 0.5498, 0.8788], ["In", 0.3712, 0.9974, 0.6452], ["In", 0.9312, 0.8256, 0.8497], ["O", 0.1102, 0.363, 0.7231], ["O", 0.2985, 0.3603, 0.7802], ["Y", 0.5266, 0.6856, 0.9396], ["O", 0.0963, 0.7709, 0.8413], ["O", 0.1665, 0.3396, 0.9609], ["O", 0.6597, 0.2884, 0.962], ["O", 0.5136, 0.8696, 0.9148], ["O", 0.9155, 0.0602, 0.7379], ["In", 0.0903, 0.664, 0.8778], ["O", 0.5196, 0.9672, 0.6762], ["O", 0.3214, 0.6624, 0.9584], ["O", 0.0565, 0.0356, 0.6776], ["O", 0.9731, 0.548, 0.7324], ["O", 0.3416, 0.1486, 0.6212], ["Y", 0.5288, 0.0969, 0.7131], ["O", 0.3236, 0.6615, 0.6185], ["In", 0.4574, 0.7785, 0.7615], ["O", 0.4555, 0.6052, 0.6689], ["O", 0.6644, 0.5005, 0.7647], ["O", 0.6547, 0.5027, 0.6647], ["O", 0.1927, 0.8594, 0.6705], ["Y", 0.6601, 0.0535, 0.9413], ["O", 0.4508, 0.1705, 0.6764], ["In", 0.7976, 0.4771, 0.946], ["O", 0.894, 0.7254, 0.8879], ["Y", 0.8227, 0.493, 0.6416], ["In", 0.544, 0.101, 0.8019], ["In", 0.8521, 0.3304, 0.8892], ["O", 0.2767, 0.9942, 0.7207], ["O", 0.8648, 0.1683, 0.6763], ["O", 0.3057, 0.9092, 0.8853], ["O", 0.2459, 0.6099, 0.8961], ["Y", 0.653, 0.8124, 0.8204], ["O", 0.8358, 0.669, 0.9601], ["O", 0.8253, 0.9474, 0.8488], ["Y", 0.0187, 0.0789, 0.8092], ["Y", 0.9601, 0.1188, 0.8764], ["O", 0.9277, 0.5652, 0.7924], ["O", 0.1793, 0.8369, 0.6188], ["O", 0.5014, 0.1315, 0.7608], ["In", 0.2638, 0.1459, 0.6941], ["O", 0.5012, 0.4986, 0.6179], ["O", 0.6662, 0.8292, 0.6195], ["O", 0.7257, 0.6388, 0.8368], ["O", 0.0191, 0.2414, 0.839], ["In", 0.8778, 0.0108, 0.6981], ["Y", 0.1684, 0.6524, 0.6485], ["In", 0.7847, 0.6332, 0.7961], ["Y", 0.1457, 0.7437, 0.7127], ["O", 0.7423, 0.4208, 0.9048], ["O", 0.7547, 0.2669, 0.7908], ["O", 0.8551, 0.1689, 0.6189], ["O", 0.169, 0.8609, 0.9605], ["O", 0.0088, 0.3015, 0.9083], ["O", 0.9762, 0.4839, 0.9628], ["Y", 0.3074, 0.8326, 0.9318], ["Y", 0.0419, 0.2055, 0.6448], ["O", 0.2688, 0.786, 0.7585], ["O", 0.4074, 0.4694, 0.8479], ["O", 0.7368, 0.1166, 0.8922], ["O", 0.1397, 0.0719, 0.7738], ["O", 0.582, 0.9363, 0.7324], ["Y", 0.6863, 0.01, 0.6431], ["In", 0.2748, 0.9897, 0.8472], ["O", 0.845, 0.6885, 0.6223], ["O", 0.1356, 0.4339, 0.6649], ["O", 0.5139, 0.5183, 0.9619], ["O", 0.6138, 0.952, 0.7919], ["In", 0.3223, 0.4902, 0.6362], ["O", 0.6671, 0.8697, 0.9621], ["Y", 0.131, 0.4897, 0.9354], ["O", 0.3058, 0.9541, 0.8044], ["In", 0.4854, 0.3267, 0.6447], ["O", 0.5027, 0.1041, 0.8437], ["O", 0.0019, 0.9865, 0.9644], ["O", 0.6519, 0.3251, 0.6198], ["In", 0.6514, 0.6707, 0.6455], ["O", 0.9779, 0.5731, 0.6757], ["In", 0.286, 0.0202, 0.7635], ["Y", 0.7688, 0.1076, 0.7592], ["O", 0.0138, 0.0276, 0.9101], ["O", 0.1788, 0.5493, 0.8105], ["O", 0.5614, 0.6178, 0.8991], ["In", 0.3288, 0.4908, 0.8119], ["O", 0.0724, 0.6708, 0.92], ["O", 0.8553, 0.1656, 0.9627], ["O", 0.1121, 0.0342, 0.8472], ["O", 0.468, 0.9853, 0.9622], ["In", 0.8042, 0.4217, 0.7569], ["In", 0.4678, 0.4707, 0.7539], ["In", 0.2896, 0.4618, 0.6981], ["O", 0.7203, 0.852, 0.6755], ["In", 0.4021, 0.6084, 0.8745], ["O", 0.9744, 0.2196, 0.7832], ["In", 0.0171, 0.1538, 0.9426], ["Y", 0.1512, 0.7176, 0.7983], ["O", 0.0126, 0.0201, 0.6189], ["Y", 0.995, 0.8341, 0.933], ["O", 0.3273, 0.3074, 0.7253], ["O", 0.0037, 0.5225, 0.6184], ["O", 0.9444, 0.4681, 0.8575], ["O", 0.2737, 0.6744, 0.6957]]}, "definitions": "The barrier for holes is the channel's valence edge less the insulator's, and that for electrons is the insulator's conduction edge less the channel's. By our own rule, the glass's valence edge passes over one filled level for every 20 anions, which in oxides usually puts it 0.2 to 0.7 eV under the highest, and with nitrogen can put it further. Its conduction edge passes over up to as many empty levels that are spread over fewer than ten atoms.", "run_times": ["r²SCAN and HSE06 on the channel's crystal (4 atoms): 11 s on 16 vCPUs (Intel Xeon).", "melt, quench and vibrations of the glass with PET-MAD, 6 runs (105 atoms): 1,667 to 2,089 s each on 4 vCPUs (AMD EPYC).", "r²SCAN relaxation of the glass in the DFT code, 6 runs (105 atoms): 110 to 444 s each on 16 vCPUs (AMD EPYC, Intel Xeon).", "levels of the glass in the DFT code, once with HSE06 and twice with dielectric-dependent PBE0, 6 runs (105 atoms): 221 to 501 s each on 16 vCPUs (AMD EPYC, Intel Xeon).", "melt and quench of the insulator on the channel with PET-MAD, 10 runs (287 atoms): 706 to 2,665 s each on 16 vCPUs (AMD EPYC, Intel Xeon).", "r²SCAN relaxation of the stack in the DFT code, 10 runs (377 atoms): 378 to 695 s each on 16 vCPUs (AMD EPYC)."]}